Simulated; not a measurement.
{"step": "CH2CHCHCH2O* → CH2CHCHCHO* + H*", "face": "Ir(211)", "about": "Part of a network of reactions for the thermal atomic layer deposition of Ir on itself. The slab was cut from the crystal at rev-vdW-DF2's lattice (a = 3.859 Å), and is 8.5 Å thick, with its lowest 50% of atoms held. It has (111) terraces three atoms wide, between (100) steps. In rev-vdW-DF2's tests of this slab with Cl, CO and an adatom, a finer k-mesh than the energies' moved an energy of adsorption by up to 0.008 eV (0.4%), a wider cell (where the site was the same) by 0.009 eV (0.5%), and more held layers by 0.02 eV (1.2%), where the percentages are of those energies' mean size.", "method": "Plane-wave PAW DFT in our DFT code. rev-vdW-DF2 made the structures and vibrations, from starts that learned potentials proposed, and r²SCAN+rVV10, optB88-vdW and RPBE are single points on those structures. optB88-vdW is close kin to rev-vdW-DF2, so their agreement shows little, and RPBE has no dispersion, so it binds large fragments too weakly. A star marks what is adsorbed. Each fragment is alone in its cell on a clean face, where a film that grows is crowded and rough. Energies are electronic, with no zero-point energy unless they say so. The slab is Ir72, with its lowest 36 atoms held, in a cell of 1.09 nm² by 25 Å, with a dipole correction. Its k-mesh is 2×2 shifted for structures and 3×3 shifted for energies, which are extrapolated from a Gaussian smearing of 0.2 eV. Each energy had a search for lower electronic states. rev-vdW-DF2's also tested for a magnet, and the other methods have spin only where it found one. Wavenumbers are with the slab held still, so by the reduced mass the stretch of a bond to one of its atoms is too low, by up to about half where that atom is much the lighter. Reactants and products are each at their lowest found, and apart, from runs that aren't among those timed here. Atoms count as bonded within 1.22 times the sum of their covalent radii plus 0.1 Å, and hollows of different stacking aren't told apart.", "search": "The learned potential PET-MAD began 18 scans and 40 guesses with the bonds half made, and refined the lowest, which it also tried at 24 other places. Another learned potential climbed from 32 copies of the lowest tops. DFT tried 3 of the lowest paths, and a lower one may exist. Moves between sites and conformers are taken to be faster than the step. One calculator jumped between all these structures, which is the likely cause of any warning on its trajectory's energy.", "known_errors": ["Against 15 barriers of small molecules on Ru, Rh, Ir and NiAl, derived from measurements (three are those of functionals that match molecular beams, one of them RPBE), the mean absolute error was 0.41 eV (46% of the mean size) in rev-vdW-DF2, 0.50 (55%) in r²SCAN+rVV10, 0.35 (39%) in optB88-vdW and 0.16 (18%) in RPBE. On average rev-vdW-DF2 put the 7 from the gas 0.56 eV (77%) too low, the 5 splittings on the surface 0.29 eV (31%) too low and the 3 recombinations 0.28 eV (22%) too high. In rev-vdW-DF2, 29 differences between them of over 0.2 eV (0.87 on average) were 58% off, and 86% had the right sign. So rev-vdW-DF2 missed our pass mark (0.2 eV and 25%, with differences under 50% off and 85% right in sign). RPBE met it. Trends between faces are barely tested. No measured case had a halogen, a precursor or a large ligand, or was on Mo or a silicide.", "A random 162 steps were searched again on PET-MAD alone, about three times as hard and from another seed. In rev-vdW-DF2 its top was over 0.1 eV lower (about 14% of a typical barrier) in 24, and that much higher in 11. Only 10 of the lower ones were converged saddles that lead to the products, and those were at most 0.5 eV lower.", "As a test of the program alone, VASP made r²SCAN+rVV10 single points on the same structures for 1099 steps of smaller fragments without spin. Its barriers differed from our DFT code's by a mean 0.004 eV (0.6% of their mean size), and by at most 0.03."], "outcome": "The top is a saddle that was converged on DFT's forces, with a negative curvature along its mode. DFT relaxations from its two sides gave the structures before and after it. Those could stop at 0.05 eV/Å, so either may be a shelf and no true minimum.", "top_above_the_reactants_eV": {"rev-vdW-DF2": 0.69, "r²SCAN+rVV10": 0.69, "optB88-vdW": 0.76, "RPBE": 0.85, "range": "0.16 eV, 21% of their mean size (0.07 eV without RPBE)"}, "reaction_energy_eV": {"rev-vdW-DF2": -0.67, "r²SCAN+rVV10": -0.84, "optB88-vdW": -0.58, "RPBE": -0.59, "range": "0.26 eV, 39% of their mean size (0.26 eV without RPBE)", "signs": "agree"}, "rates": {"about": "By transition-state theory, at kT/h over the highest in free energy of the top and the two sides, with no tunnelling, diffusion or count of equivalent paths. Where two fragments meet, a constant is per site, and is to be multiplied by both coverages. The adsorbate's atoms vibrate harmonically on a rigid slab, with imaginary modes and those under 50 cm⁻¹ raised to that, which understates the entropy of what is loosely bound.", "°C": [200, 300, 400], "forward": {"rev-vdW-DF2_zero_point_change_to_the_top_eV": -0.17, "rev-vdW-DF2_prefactor_over_the_top_at_300_°C_per_s": "2.5e+12", "log10_rate_constant_per_s": {"rev-vdW-DF2": [6.8, 7.9, 8.6], "r²SCAN+rVV10": [6.9, 7.9, 8.6], "optB88-vdW": [6.2, 7.3, 8.1], "RPBE": [5.1, 6.4, 7.4], "range": [1.8, 1.5, 1.2], "range_without_RPBE": [0.7, 0.6, 0.5]}}, "backward": {"rev-vdW-DF2_zero_point_change_to_the_top_eV": -0.03, "rev-vdW-DF2_prefactor_over_the_top_at_300_°C_per_s": "1.9e+12", "log10_rate_constant_per_s": {"rev-vdW-DF2": [-1.9, 0.6, 2.3], "r²SCAN+rVV10": [-3.7, -0.9, 1.0], "optB88-vdW": [-1.6, 0.8, 2.5], "RPBE": [-2.8, -0.2, 1.7], "range": [2.1, 1.7, 1.5], "range_without_RPBE": [2.1, 1.7, 1.5]}}}, "in_rev-vdW-DF2": {"apart": {"CH2CHCHCH2O*": "C to 1 Ir (×3); O to 1 Ir", "CH2CHCHCHO*": "C to 1 Ir (×4); O to 1 Ir", "H*": "H to 2 Ir"}, "along_the_path": {"before": {"eV_against_the_top_on_the_structures_mesh": -0.59, "parting_C8–H9_Å": 1.11, "bonded": "C to 1 Ir (×3); O to 1 Ir"}, "top": {"eV_against_the_top_on_the_structures_mesh": 0.0, "parting_C8–H9_Å": 1.48, "bonded": "C to 1 Ir (×3); H to 1 Ir; O to 1 Ir"}, "after": {"eV_against_the_top_on_the_structures_mesh": -0.63, "parting_C8–H9_Å": 3.09, "bonded": "C to 1 Ir (×3); H to 1 Ir; O to 1 Ir"}}, "at_the_top": {"bonds_to_the_slab_Å": {"C1–Ir(s)": [2.14], "C4–Ir(s)": [2.14], "C6–Ir(s)": [2.14], "H9–Ir(s)": [1.78], "O11–Ir(s)": [2.02]}, "own_bonds_Å": {"C1–C4": 1.5, "C4–C6": 1.44, "C6–C8": 1.48, "C8–O11": 1.32}, "bader_charge_e": -0.43, "bader_charges_e": {"C1": -0.12, "C4": -0.08, "C6": -0.1, "C8": 0.69, "O11": -1.02}, "work_function_eV": {"clean": 5.53, "with_it": 4.87}, "d_band_centre_of_the_bonded_atoms_when_clean_eV": -2.0, "largest_move_of_a_slab_atom_Å": 0.08, "wavenumbers_cm-1": "855i 102 144 173 245 353 386 423 444 478 530 628 682 817 855 918 931 972 987 1008 1070 1167 1213 1249 1317 1355 1375 1422 2903 2927 3000 3018 3046", "structure_Å": "C1 0.00 0.00 2.00; H2 -0.04 -0.88 2.67; H3 0.91 0.58 2.18; C4 -1.24 0.84 2.04; H5 -1.18 1.88 2.36; C6 -2.50 0.15 1.98; H7 -2.47 -0.94 2.10; C8 -3.87 0.68 2.19; H9 -4.55 -0.08 1.12; H10 -4.44 0.22 3.02; O11 -4.17 1.95 1.98; Ir(s) 0.16 -0.91 0.07; Ir(s) -1.91 0.76 0.01; Ir(s) -4.41 0.01 -0.66; Ir(s) -4.06 2.58 0.06"}}, "run_times": ["a search for a fragment's poses with the learned potential PET-MAD (83 atoms): 859 s on 16 vCPUs (Intel Xeon).", "a search for a step's saddles with the learned potential PET-MAD (83 atoms): 522 s on 16 vCPUs (Intel Xeon).", "rev-vdW-DF2 search for a saddle and its ends in our DFT code, with the learned potential PET-MAD choosing the steps, 2 runs (83 atoms): 669 to 693 s each on 16 vCPUs (AMD EPYC, Intel Xeon).", "rev-vdW-DF2 relaxation of a slab in our DFT code (72 atoms): 37 s on 16 vCPUs (AMD EPYC).", "rev-vdW-DF2 single point on a slab in our DFT code, with a search for lower electronic states, 3 runs (72 to 83 atoms): 23 to 593 s each on 16 vCPUs (AMD EPYC, Intel Xeon).", "r²SCAN+rVV10 single point on a slab in our DFT code, with a search for lower electronic states, 2 runs (72 to 83 atoms): 120 to 241 s each on 16 vCPUs (AMD EPYC).", "optB88-vdW single point on a slab in our DFT code, with a search for lower electronic states, 2 runs (72 to 83 atoms): 48 to 124 s each on 16 vCPUs (AMD EPYC, Intel Xeon).", "RPBE single point on a slab in our DFT code, with a search for lower electronic states, 2 runs (72 to 83 atoms): 37 to 67 s each on 16 vCPUs (AMD EPYC).", "searches for saddles and their ends with a learned potential, and not DFT (83 atoms): 27 s on one shared H100.", "rev-vdW-DF2 force constants of an adsorbate by finite differences in our DFT code, 2 runs (83 atoms): 1,189 to 1,241 s each on 16 vCPUs (AMD EPYC, Intel Xeon)."]}